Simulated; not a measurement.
{"defect": "a dangling bond on Si, backed by two O and one Si", "passivant": "F", "place": "1.4 Å into the amorphous SiO₂ from interface 1, Si(111) under SiO₂", "stack": "SiO₂ on Si(111)", "series": ["one dangling bond's passivants (at H147, a dangling bond on Si, backed by two O and one Si) in a stack of SiO₂ on Si(111), by the passivant", "F on the dangling bonds in a stack of SiO₂ on Si(111)"], "model": "The clean cell has 273 atoms and is 11.5 × 13.3 Å in the plane. It repeats 18 Å of Si and 12 Å of amorphous SiO₂, with no vacuum. In the plane the Si has r²SCAN's lattice constant (a = 5.444 Å). The film is one small, fully bonded network of about 2.3 g/cm³, which stands in for the glass. The channel's atoms with one, two and three bonds to O number 10, 1 and 0 at interface 1, and 10, 0 and 0 at interface 2. The cell is one of 48 networks that were annealed by switching bonds under a model of springs, with six H atoms on chosen sorts of site. The learned potential PET-MAD relaxed the lowest, and r²SCAN chose among eight for a low energy, a clean gap, a small field in the channel and a usual density. The cell was aged until 47 anneals and pushes with PET-MAD proposed nothing that r²SCAN put 0.01 eV lower. r²SCAN then relaxed its atoms and its period. A real interface has many local structures, and this is only one.", "method": "Plane-wave PAW DFT in our DFT code, with waves that fade out about a cutoff of 510 eV and end at 561, the one k-point (¼, ¼, ¼) and 0.01 eV of Gaussian smearing. The meta-GGA r²SCAN and the screened hybrid HSE06 each relaxed all the atoms, at a fixed lattice. The learned potential PET-MAD, which knows no charge, relaxed 11 starts of the bare defect and 40 with the passivant, and proposed their forms. Rough neutral single points, and then the relaxed states' orbitals, suggested which charges could be stable with the Fermi level between about -1.6 and 2.7 eV on HSE06's scale below. No charge past ±4 was tried, nor past ±2 in a cell that differs from the clean one only by an O atom or an added H. r²SCAN relaxed the likeliest forms, and any that were built by rule, with the charge +1, 0 or −1 when bare and 0 with the passivant. In each charge that the passivated one held, it also relaxed any new form among the lowest two that another learned potential found from those forms and 32 or more distortions. For the passivated defect that search had two rounds, whose starts and forms are counted together, repeats included. The second had more and other distortions, and handed up to twice as many forms to r²SCAN. HSE06 relaxed the lowest of them, and further starts. Each charge's lowest state was then solved again with a free spin and a search for lower electronic states. A charge counts only if it stays at the defect, and its periodic images are removed by this study's own solution of Komsa and Pasquarello's model for layered dielectrics. The single points are only of the charges that HSE06 holds. So small a cell can't show a shallow level. A layer's band edges are calculated apart, in the same functional on a k-mesh, and lined up by the potential at its inner atoms. They are the bulk material's, and lack a thin layer's confinement, though a monolayer's are those of the lone sheet. A crystal's have r²SCAN's shift from spin–orbit coupling, which nothing else has, and a glass's lie in the tails of its bands. No energy has vibrations or temperature.", "known_errors": "Against 10 measured activation energies of H₂'s reaction with dangling bonds and of the H's loss, with zero-point terms, HSE06 was 0.35 eV off on average (16% of their size). That missed our marks, but beat predicting no change between like cases. The others' mean misses were: HISS 0.36 eV (17%), r²SCAN 0.39 eV (18%). At the Si and Ge of a channel, its barriers counted from H₂ in the gas were on average 0.33 eV too low (21%), and its energies to free an H atom 0.48 eV too high (18%). Some of the measured barriers count from H₂ dissolved in the oxide, which could move that first error by 0.1 eV (6%) either way. Those are all in Si, SiGe, SiC or SiO₂, and no other material's, passivant's or step's energy was checked. r²SCAN's anharmonic X–H stretches were on average 2.6% from 12 measured ones, some of them on free surfaces. That failed our check, as it did no better between like cases than predicting no change. Against 10 measured levels of dangling bonds at Si and SiC under SiO₂, HSE06 was 0.58 eV off on average (28% of the gap). That failed our check, as it did no better between like cases than predicting no change. On Si its +1/0 levels were on average 0.31 eV too low (28%), and its 0/−1 levels 0.13 eV too high (12%). On SiC those of a C adatom over a second-layer C, which may not be the measured centre, were 2.01 eV too high (62%). Against 46 measured levels of main-group defects in bulk crystals, placed in the middle of such stacks' channels, HSE06 gave a value for 43, and was 0.13 eV off on average (7% of the gap). That missed our marks, but beat predicting no change between like cases. Against 24 measured levels of transition metals placed likewise, HSE06 was 0.18 eV off on average (13% of the gap). That passed our check. Against 9 measured levels in insulators, which are less surely assigned, HSE06 gave a value for 7, and was 0.54 eV off on average (8% of the insulator's calculated gap), mostly too low. That missed our marks, but beat predicting no change between like cases. Against 36 measured valence offsets at insulators, HSE06 was 0.73 eV off on average (36% of their size), mostly too low. That missed our marks, but beat predicting no change between like cases. HSE06's isotropic hyperfine couplings were a median of 22% from 9 measured ones. That missed our marks, but beat predicting no change between like cases. This stack's HSE06 barrier for holes from Si into amorphous SiO₂, as a mean over its interfaces, is 0.90 eV (20%) under the median of 4 laboratories' measurements. This stack's HSE06 barrier for electrons from the valence edge of Si into amorphous SiO₂, as a mean over its interfaces, is 0.34 eV (8%) under the median of 2 laboratories' measurements. A 4×4 k-mesh moved r²SCAN's formation energies of seven defects by up to 0.03 eV (about 1%) in a stack on Si that is 12 Å wide, and a Si vacancy's by 0.18 eV (about 5%) in one of 11 Å. The search for forms had one round unless the method says two, and it can miss a lower one, above all in a glass. After one round, a harder search put some charge over 0.1 eV lower in r²SCAN in 18 of 70 random defects, by 0.55 eV on average (19% of those formation energies) and up to 1.3. After two, a third round did so in 8 of 50 others, by 0.47 eV on average (23% of those formation energies) and up to 1.0. A state with fewer than two unpaired electrons had our DFT code's light search for lower electronic states, and its standard one lowered none of 180 such states. In 139 defects, VASP's r²SCAN levels on the same structures differed by 0.02 eV on average (0.8% of the first layer's HSE06 gap). In 73 cases drawn at random, a wider search from another seed found a passivated form over 0.1 eV lower in r²SCAN for 21, by up to 3.44 eV (74% of its binding energy). In 69 cases, VASP's r²SCAN binding energy on the same structures differed by 0.03 eV on average (0.5%).", "notes": ["The stack was built round an H atom at this site, so a larger passivant may have less room than one that was there as the insulator grew.", "In each charge the search preferred forms in which the passivant stays as a cap on that atom. One with other bonds can be lower.", "The lone interstitial: In HSE06's charge +1 it brings the new bonds Si78–F274 and Si93–F274. In HSE06's charge −1 it makes no bond.", "Bare: The defect may have further levels in its own layer's wider gap, since a charge whose orbital lies in the bands of Si can't be kept on it here.", "Bare: At a level outside the gap of Si, one of the two charges would in time give its carrier to those bands. It stays at the defect here, since this thin cell's gap is wider or its own atoms hold it.", "With the passivant: No other charge was run, as no form had an orbital at the defect that could take one in that range. This cell can't show a shallow level.", "With the passivant: The defect may have further levels in its own layer's wider gap, since a charge whose orbital lies in the bands of Si can't be kept on it here."], "conventions": "Edges, levels and orbitals count from each functional's own valence edge of Si, where that layer comes nearest to the bare defect, though a lone interstitial inside that layer counts from the edge at its own place. A built-in field makes that edge vary with depth, which moves any energy that changes the charge. A binding energy is what it takes to remove the passivant, and a reaction energy is negative where passivation gives energy off. An energy at an edge or at mid-gap has the Fermi level there in Si, and each defect in its lowest held charge. Atoms keep their numbers in the clean stack, added ones follow those, and z runs across the layers. Each near atom is at its periodic image nearest the defect, so a bond may cross the cell's edge. An IAO charge is an atom's charge in our DFT code's intrinsic atomic orbitals.", "band_edges_eV": {"HSE06": {"Si": {"valence": 0.0, "conduction": 1.13}, "amorphous SiO₂": {"valence": -3.52, "conduction": 3.96}}, "HISS": {"Si": {"valence": 0.0, "conduction": 1.41}, "amorphous SiO₂": {"valence": -4.01, "conduction": 4.53}}, "TASK": {"Si": {"valence": 0.0, "conduction": 1.0}, "amorphous SiO₂": {"valence": -3.28, "conduction": 5.21}}, "r²SCAN": {"Si": {"valence": 0.0, "conduction": 0.76}, "amorphous SiO₂": {"valence": -2.94, "conduction": 3.42}}, "G₀W₀ from HSE06, in the bulk crystal, on HSE06's scale, with no like correction to the defect's levels": {"known_error": "G₀W₀'s edges aren't shown to be better than the hybrids'. It has no vertex terms or vibrations, its gap of Si is 1.41 eV, or 26% over the 1.12 measured at room temperature, and a start from r²SCAN made seven crystals' gaps 6 to 15% narrower.", "Si": {"valence": -0.55, "conduction": 0.86}}}, "binding_energy_eV": {"against a free F atom": {"with both in charge 0": {"HSE06": 6.6, "HISS": 6.74, "r²SCAN": 6.76}, "at the valence edge": {"HSE06": 5.96, "HISS": 5.95, "r²SCAN": 6.43}, "at mid-gap": {"HSE06": 6.52, "HISS": 6.65, "r²SCAN": 6.76}, "at the conduction edge": {"HSE06": 6.6, "HISS": 6.74, "r²SCAN": 6.76}}, "against interstitial F, as found at one place 7.5 Å into the Si": {"at the valence edge, where HSE06 gives that the charge +1": {"HSE06": 2.85, "r²SCAN": 3.37}, "at mid-gap, where HSE06 gives that the charge +1": {"HSE06": 3.97, "r²SCAN": 4.07}, "at the conduction edge, where HSE06 gives that the charge −1": {"HSE06": 4.02, "r²SCAN": 4.09}}}, "reaction_energy_at_mid-gap_eV": {"exchanging atoms with F₂ molecules": {"HSE06": -5.75, "HISS": -6.0, "r²SCAN": -5.9}, "from HF, giving off 1/2 H₂": {"HSE06": -2.84, "HISS": -2.96, "r²SCAN": -3.08}}, "effect on the gap of Si": {"bare, it has a deep level in the gap; with the passivant, it is neutral across the gap": ["HSE06", "HISS", "r²SCAN"]}, "lowest_held_charges_as_the_Fermi_level_rises_through_that_gap": {"bare": {"HSE06": ["+1", "0"], "HISS": ["+1", "0"], "TASK": ["+1", "0"], "r²SCAN": ["+1", "0"]}, "passivated": {"HSE06": ["0"], "HISS": ["0"], "r²SCAN": ["0"]}}, "charge_transition_levels_eV": {"bare": {"+1/0": {"HSE06": 0.64, "HISS": 0.8, "TASK": 0.33, "r²SCAN": 0.32}, "0/−1": {"HSE06": 1.63, "HISS": 2.03, "TASK": 1.55}}, "passivated": "No deep level was found."}, "agreement_of_the_functionals": {"spread_of_the_binding_energy_at_mid-gap": "0.24 eV, or 4% of HSE06's binding energy", "all_give_the_reaction_with_the_elements_one_sign": true, "all_give_one_effect_on_the_gap": true}, "bare_at_mid-gap_in_HSE06": [{"charge": "+1", "net_spin_moment_mu_B": 0, "atoms": [{"atom": "Si146", "bonds_angstrom": {"O256": 1.587, "O199": 1.589, "Si135": 2.31}, "bond_angles_degrees": [117.6, 119.4, 122.9], "iao_charge": 1.38, "iao_charge_in_the_clean_stack": 1.18}], "largest_move_of_a_host_atom_angstrom": {"within 5 Å": 0.57, "beyond": 0.14}, "localised_orbitals": [{"eV": 1.36, "spin": "both", "filling": 0.0, "share_on_the_near_atoms": 0.46, "largest_shares": {"Si146": 0.22, "Si135": 0.06, "Si129": 0.04}}], "included_correction_for_periodic_images_eV": 0.1}], "passivated_in_HSE06": [{"charge": "0", "net_spin_moment_mu_B": 0, "atoms": [{"atom": "F274", "bonds_angstrom": {"Si146": 1.61}, "iao_charge": -0.54}, {"atom": "Si146", "bonds_angstrom": {"F274": 1.61, "O256": 1.627, "O199": 1.63, "Si135": 2.321}, "bond_angles_degrees": [102.9, 105.3, 108.0, 109.7, 113.9, 116.5], "iao_charge": 1.52, "iao_charge_in_the_clean_stack": 1.18}], "new_bonds_angstrom": {"Si146–F274": 1.61}, "largest_move_of_a_host_atom_angstrom": {"within 5 Å": 1.7, "beyond": 0.06}, "included_correction_for_periodic_images_eV": 0.0, "near_atoms_angstrom": {"F274": [0.57, -0.52, 0.24], "Si146": [-0.57, 0.52, -0.24], "O256": [-0.07, 1.93, 0.4], "O199": [-1.97, -0.09, 0.32], "H153": [0.82, 0.02, 2.04], "Si135": [-0.68, 0.53, -2.56], "O152": [0.73, 0.32, 2.95], "Si178": [-2.66, -1.56, 0.52], "Si174": [0.97, 3.19, 0.46], "O220": [-2.01, -2.2, 1.83], "O217": [-2.44, -2.47, -0.82], "O244": [0.91, -3.41, -0.97], "O235": [3.51, 1.05, -0.78], "Si126": [-0.65, -1.69, -3.32], "Si124": [1.25, 1.65, -3.29], "Si134": [1.19, -2.95, -2.54], "O271": [1.02, 3.93, -0.97], "Si129": [-2.72, 1.55, -3.18], "O232": [-2.64, 3.53, -0.73]}}], "higher_forms_with_the_passivant": {"charge 0": {"r²SCAN": [{"eV_higher": 0.07, "net_spin_moment_mu_B": 0, "new_bonds_angstrom": {"Si146–F274": 1.59}}]}}, "run_times": ["r²SCAN relaxation in our DFT code, 29 runs (272 to 274 atoms): 68 to 867 s each on 16 vCPUs (AMD EPYC, AMD EPYC 9755, Intel Xeon).", "search of the defect's forms with the learned potential PET-MAD, 5 runs (272 to 274 atoms): 259 to 857 s each on 16 vCPUs (AMD EPYC).", "r²SCAN single point with a search for lower states in our DFT code, 7 runs (272 to 274 atoms): 122 to 545 s each on 16 vCPUs (AMD EPYC, Intel Xeon).", "r²SCAN rough single points on the proposed forms in our DFT code, 10 runs (272 to 274 atoms): 23 to 277 s each on 16 vCPUs (AMD EPYC, AMD EPYC 9755, AMD EPYC 9R45, Intel Xeon, Intel Xeon 6975P-C).", "HSE06 relaxation in our DFT code, 10 runs (272 to 274 atoms): 267 to 1,285 s each on 16 vCPUs (AMD EPYC, Intel Xeon).", "HSE06 single point with a search for lower states in our DFT code, 4 runs (272 to 273 atoms): 35 to 64 s each on one H200.", "HISS single point with a search for lower states in our DFT code, 3 runs (272 to 273 atoms): 55 to 113 s each on one H200.", "HISS single point with a search for lower states in our DFT code (272 atoms): 67 s on one H100.", "TASK single point with a search for lower states in our DFT code, 4 runs (272 to 273 atoms): 124 to 572 s each on 16 vCPUs (AMD EPYC).", "relaxations with a learned potential, and not DFT, 6 runs (273 to 274 atoms): 3 to 15 s each on one shared H100.", "HSE06 single point with a search for lower states in our DFT code, 3 runs (273 to 274 atoms): 978 to 3,394 s each on 32 vCPUs (AMD EPYC, Intel Xeon).", "HISS single point with a search for lower states in our DFT code (273 atoms): 985 s on 32 vCPUs (AMD EPYC)."]}